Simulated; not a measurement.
{"formula": "Nb3Ga", "space_group": "Pm-3n", "property": "electron–phonon coupling and superconductivity", "method": {"name": "An attempt at harmonic phonons and their coupling to the electrons by linear response in r²SCAN, without spin–orbit coupling, and then at the isotropic Eliashberg equations, with an assumed μ* of 0.13, the conventional value (arXiv:cond-mat/9604124), which we take at the phonons' root mean square energy", "program": "dft", "known_error": "In our tests, several metals that have been made had an imaginary phonon in PBEsol, and of the 48 that didn't, three had one in r²SCAN."}, "notes": ["The DFT code relaxed the crystal again in r²SCAN, where its volume is the same. Linear response gave its harmonic phonons and their coupling to the electrons, on a mesh that stands for a supercell 18 Å wide. The electrons' smearing of 0.4 eV, with which the phonons were calculated, can hide a weak charge-density wave. For the sums over the Fermi surface, the phonons and their coupling were interpolated onto a much denser mesh."], "caution": "Some of these results are doubtful; see the notes after them.", "values": {"electron_phonon_coupling_lambda": null, "superconducting_temperature_K": null}, "structure": {"cell": {"a": 5.164}, "sites": [["Nb", "6c", 0.25, 0, 0.5], ["Ga", "2a", 0, 0, 0]], "relaxed_in": "r²SCAN", "starting_structure": "a measured one from the Crystallography Open Database"}, "measured": ["The measured superconducting critical temperature is about 20.3 K (quoted by Ng, arXiv:math/0004151, 2000).", "The measured Sommerfeld coefficient is 46 ± 8 mJ/K² per mole of formula units, by heat capacity (quoted by Stewart, arXiv:1505.06393, 2015).", "A measured coefficient includes the enhancement of the electrons' mass by phonons and by spin fluctuations."], "ground_state": {"method": "r²SCAN", "program": "dft", "energy_above_hull_meV_per_atom": 45, "magnetic_order": "none"}, "notes_on_the_results": {"notes": ["No value is given. Its phonons are real at the calculated wavevectors but come out imaginary between them, as they do in a crystal that is nearly unstable, or on a mesh that is too coarse. There were 2 runs, in which the phonons' mesh, the k-points and the Fermi surface's mesh stood for supercells of the following widths. At 15, 31 and 83 Å, some phonons came out imaginary between the calculated wavevectors, and λ was 3.06. At 18, 36 and 107 Å, some phonons came out imaginary between the calculated wavevectors, and λ was 3.78. No larger mesh was tried, by our limits on a calculation's memory and time.", "The run's numbers follow all the same. They may be far off.", "Coupling: λ = 3.78, with 1.65 states per eV per atom at r²SCAN's Fermi level. The density of states is averaged over much less than 0.1 eV, and a mean over that range differs from it. The phonons that couple have a logarithmic mean of 11.0 meV and a root mean square of 13.4 meV, so λ⟨ω²⟩ = 677 meV². That product goes inversely as the mass of the atoms that move, so it weighs light atoms most, and compares the strength of scattering only between crystals of like masses. The highest phonon is 26.1 meV.", "Phonons under 11.3 meV give half of λ. By wavevector, the 36% of the zone that couples most strongly gives half. The three lowest of the 24 branches give 30%. By the atoms that move, Nb gives 3.28 and Ga gives 0.50.", "Transition: the isotropic Eliashberg equations give 34.4 K with an assumed repulsion of μ* = 0.13 at the phonons' root mean square energy, 37.2 K with 0.10 and 31.7 K with 0.16. McMillan's formula gives 24.0 K, and Allen and Dynes's 33.6 K.", "The anisotropic equations, which let the gap vary over the Fermi surface as it can in a clean crystal, and follow the density of states away from the Fermi level, give 34.6 K. At a quarter of that temperature, the middle 90% of the states at the Fermi level have gaps of 7.78 to 10.10 meV, a spread of 26% of their mean.", "The coupling makes the electrons 1 + λ = 4.78 times as heavy, and with that their heat capacity over the temperature is γ = 74.30 mJ/(mol K²) per formula unit. The bands alone give a plasma energy of E = 4.7 eV and a Fermi speed of v = 0.30 × 10⁶ m/s, in the mean over directions. Without defects, the London penetration depth is then ħc√(1 + λ)/E = 92 nm. Mitrović's fit gives a superconducting gap of Δ = 8.16 meV for the isotropic transition, and so a coherence length of ħv/(πΔ(1 + λ)) = 1.59 nm.", "With an eighth of the points on the mesh for the Fermi surface, λ comes out 2% lower, and the transition 0.3 K lower. The full mesh's density of states is within 3% of the converged one. These numbers are from the run at 18, 36 and 107 Å. The usual correction of the interpolated phonons, from a finer mesh of k-points, couldn't be had, so they are interpolated plainly, which can put λ a fifth or more off.", "Its λ is over 1.3, and one so large is often overstated. In our test, three compounds with one got about two to four times the λ that measurements give. The Fermi level lies on a narrow peak, where the density of states is 26% above its mean over about 0.2 eV either way. The smeared phonons don't feel that peak, and scattering would wash it out, so λ may be too high. Spin fluctuations are left out, and if they are strong here they would lower the transition, or remove it."]}, "run_times": {"this_property": ["r²SCAN single point, 2 runs (8 atoms): 7 s (5×5×5 k-mesh) and 9 s (686 k-points) on 4 vCPUs (Intel Xeon).", "r²SCAN relaxation (8 atoms, 7×7×7 k-mesh, 3 steps): 10 s on 4 vCPUs (Intel Xeon).", "r²SCAN DFPT electron–phonon coupling with its ground state, Boltzmann resistivity and Eliashberg equations, 2 runs (8 atoms): 4.2 min (6×6×6 k-mesh, 3×3×3 q-mesh, 16×16×16 fine k- and q-mesh) and 8.8 min (256 k-points, 32-point q-mesh, 6,912-point fine k- and q-mesh) on 60 vCPUs (Intel Xeon).", "Together these used 13 vCPU-hours."]}}